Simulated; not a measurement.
{"formula": "CdBeS2", "space_group": "Pmc2_1", "property": "Seebeck coefficient against doping and temperature", "of": {"carriers": "electrons"}, "method": {"name": "Boltzmann equation at a constant relaxation time, on HSE06's bands with spin–orbit coupling, as our own script fitted them to its levels and r²SCAN's", "program": "The DFT code and BoltzTraP2 26.3.1", "known_error": "In our only tests with gaps over 1 eV in r²SCAN, on three oxides and TiCoSb, whose gaps reach 2.2 eV, it fell short of all 14 measured coefficients, typically by a third."}, "notes": ["BoltzTraP2 interpolated the bands from 130 k-points that symmetry leaves distinct, and misses further points near the edges by about 1 meV.", "Each mass is that of one parabolic band with as many electrons and the same conductivity or Seebeck coefficient.", "The values without an axis are for grains of all orientations side by side.", "While one sign of carrier conducts, the coefficient depends on how the relaxation time changes with energy, and not on its length. The second set of values has scattering in proportion to the density of states, which in doped crystals missed measurements by more, nearly always falling short, and sometimes had the wrong sign.", "The highest power factor is sought among the dopings of 10¹⁷ to 10²¹ per cm³ that give the coefficient the carriers' own sign, and leave the Fermi level within 0.5 eV of the gap.", "Doping only moves the Fermi level in the static crystal's bands, which is crude at 10²¹ per cm³. Phonon drag and polarons are left out, and whether the crystal can be so doped or so heated isn't calculated.", "The remaining notes are on the crystal's structure and ground state.", "The gap in r²SCAN is typically 20 to 30% too narrow, by our tests."], "caution": "Some of these results are doubtful; see the notes after them.", "values": {"net_doping_per_cm3": [1e+18, 1e+19, 1e+20, 1e+21], "seebeck_coefficient_microvolt_per_K": {"300 K": [-321, -142, -38, null], "600 K": [-412, -221, -75, null], "900 K": [-467, -273, -110, null]}, "seebeck_coefficient_with_scattering_by_density_of_states_microvolt_per_K": {"300 K": [-270, -102, -17, null], "600 K": [-358, -171, -37, null], "900 K": [-410, -217, -58, null]}, "seebeck_coefficient_by_axis_microvolt_per_K": {"a": {"300 K": [-321, -142, -38, null], "600 K": [-411, -221, -75, null], "900 K": [-467, -273, -110, null]}, "b": {"300 K": [-322, -143, -40, null], "600 K": [-414, -223, -78, null], "900 K": [-470, -276, -114, null]}, "c": {"300 K": [-321, -142, -37, null], "600 K": [-411, -220, -73, null], "900 K": [-464, -270, -104, null]}}, "conductivity_over_relaxation_time_1e18_per_ohm_m_s": {"300 K": [0.1, 1.0, 8.5, null], "600 K": [0.098, 0.96, 8.3, null], "900 K": [0.092, 0.91, 7.9, null]}, "conductivity_over_relaxation_time_by_axis_1e18_per_ohm_m_s": {"a": {"300 K": [0.095, 0.92, 7.7, null], "600 K": [0.089, 0.87, 7.5, null], "900 K": [0.083, 0.82, 7.1, null]}, "b": {"300 K": [0.11, 1.1, 9.2, null], "600 K": [0.1, 1.0, 9.0, null], "900 K": [0.098, 0.97, 8.7, null]}, "c": {"300 K": [0.11, 1.1, 8.7, null], "600 K": [0.1, 1.0, 8.4, null], "900 K": [0.094, 0.93, 7.9, null]}}, "fermi_level_above_the_conduction_band_bottom_eV": {"300 K": [-0.03, 0.05, 0.27, null], "600 K": [-0.12, 0.02, 0.26, null], "900 K": [-0.23, -0.04, 0.24, null]}, "conductivity_mass_in_electron_masses": {"300 K": [0.27, 0.28, 0.33, null], "600 K": [0.29, 0.29, 0.34, null], "900 K": [0.31, 0.31, 0.36, null]}, "seebeck_mass_in_electron_masses": {"300 K": [0.26, 0.26, 0.28, null], "600 K": [0.27, 0.27, 0.28, null], "900 K": [0.27, 0.27, 0.29, null]}, "highest_power_factor_over_relaxation_time_1e10_W_per_m_K2_s": {"300 K": 2.1, "600 K": 5.6, "900 K": 9.8}, "doping_at_that_power_factor_per_cm3": {"300 K": 1e+19, "600 K": 3e+19, "900 K": 6e+19}, "seebeck_coefficient_at_that_power_factor_microvolt_per_K": {"300 K": -130, "600 K": -135, "900 K": -141}, "gap_of_these_bands_eV": 3.25}, "structure": {"cell": {"a": 3.695, "b": 6.698, "c": 6.224}, "sites": [["Cd", "2a", 0, 0.1755, 0], ["Be", "2b", 0.5, 0.3453, 0.4942], ["S", "2a", 0, 0.193, 0.4058], ["S", "2b", 0.5, 0.3787, 0.8335]], "relaxed_in": "r²SCAN", "starting_structure": "a calculated one from the Alexandria database"}, "ground_state": {"method": "r²SCAN", "program": "dft", "energy_above_hull_meV_per_atom": 63, "magnetic_order": "none"}, "notes_on_the_results": {"notes": ["The bands are r²SCAN's, corrected by a fit to HSE06's own levels at 49 k-points. Near the edges the fit misses a point that is left out of it by about 1 meV, on average.", "The bands have a gap of 3.25 eV, against a gap of 2.70 eV in r²SCAN with spin–orbit coupling.", "Within 0.3 eV of their bottom, the conduction bands have minima at Γ (one valley).", "A null Seebeck coefficient at one doping is where the Fermi level would lie over 0.5 eV beyond the gap, which wasn't calculated."]}, "run_times": {"this_property": ["r²SCAN+SOC single point with band energies, 3 runs (8 atoms, 60 k-points): from 7 s (bands at 54 k-points) to 32 s (bands at 73 k-points) on 16 vCPUs, summing to 52 s.", "r²SCAN+SOC single point with band energies, 2 runs (8 atoms, 60 k-points): 17 s (bands at 5 k-points) and 20 s (bands at 12 k-points) on 4 vCPUs (Intel Xeon).", "Gaussian-process model of a hybrid's correction to the bands, 3 runs: 1 to 2 s each on 4 vCPUs (AMD EPYC), summing to 4 s.", "HSE06+SOC single point with band energies, 2 runs (8 atoms, 45 k-points, light settings): 56 s (bands at 16 k-points) and 2.1 min (bands at 21 k-points) on 16 vCPUs.", "BoltzTraP2, band interpolation and Boltzmann transport (8 atoms, 12 bands, 130 irreducible k-points): 7 s on 4 vCPUs (AMD EPYC).", "BoltzTraP2, band interpolation and search for valleys (8 atoms, 12 bands, 130 irreducible k-points): 4 s on 4 vCPUs (AMD EPYC).", "Together these used 65 vCPU-minutes."]}}